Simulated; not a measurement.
{"formula": "ScPd2Sb", "space_group": "I4/mmm", "property": "Mössbauer parameters", "of": {"nucleus": "121Sb"}, "method": {"name": "r²SCAN", "program": "dft", "known_error": "In our tests its isomer shifts missed 16 measured ones by 0.5 mm/s on average, and its quadrupole couplings missed 83 measured ones of various elements, three of them Sb's, by 10% in the median."}, "notes": ["The parameters are for atoms at rest. Velocities are for the γ ray of 37.13 keV. The coupling is eQVzz, for the ground level's tabulated quadrupole moment Q of −543 mb (Stone, IAEA, INDC(NDS)-0833, 2021).", "The isomer shift is against InSb, from the density at the nucleus by a straight line that is fitted to the measured shifts of 16 sites. In our tests that line put InSb itself at +0.47 mm/s, and not at zero. How well it ranks similar crystals hasn't been tested.", "Spin–orbit coupling is left out, which can move the gradients at and beside Sb. In our tests it moved some heavy elements' by next to nothing, and Bi's in Bi₂Se₃ by over half."], "values": {"sites": {"Sb": {"isomer_shift_mm_per_s": 1.95, "quadrupole_coupling_mm_per_s": -9.68, "Vzz_1e21_V_per_m2": 22.1, "asymmetry": 0, "Vzz_axis": "along c"}}}, "structure": {"cell": {"a": 4.313, "c": 7.613}, "sites": [["Sc", "2a", 0, 0, 0], ["Pd", "4d", 0, 0.5, 0.25], ["Sb", "2b", 0, 0, 0.5]], "relaxed_in": "r²SCAN", "starting_structure": "a calculated one from the Alexandria database"}, "ground_state": {"method": "r²SCAN", "program": "dft", "energy_above_hull_meV_per_atom": 91, "magnetic_order": "none"}, "notes_on_the_results": {"notes": ["By Löwdin's projections, Sb's valence shell holds 1.54 s and 3.79 p electrons, of which the p orbital along the axis of Vzz holds 1.15 electrons, and the two across it 1.32 each on average. These counts move charge from anions to cations, so they compare only between sites with like neighbours, and to about 0.03 electron. In our tests an imbalance of under 0.2 electron followed the gradient poorly. In a few test crystals an s electron was worth about −19 mm/s of shift, and a p electron +1."]}, "run_times": {"this_property": ["r²SCAN single point with electric field gradients (4 atoms, 16,000 k-points): 11 s on 16 vCPUs (AMD EPYC).", "r²SCAN single point with electric field gradients (4 atoms, 5,488 k-points): 26 s on 4 vCPUs (Intel Xeon).", "r²SCAN single point (4 atoms, 3,456 k-points): 33 s on 4 vCPUs (Intel Xeon).", "Together these used 6.9 vCPU-minutes."]}}